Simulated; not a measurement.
{"formula": "BaFe12O19", "space_group": "P6_3/mmc", "property": "the electronic and static permittivities, Born charges and optical vibrations at Γ", "method": {"name": "the dielectric response, starting from the crystal as relaxed in r²SCAN+D3", "program": "our DFT code", "run_in": "r²SCAN+D3, with HSE06's ε∞", "as_run": ["Our DFT code calculated the vibrations at Γ and the Born charges in r²SCAN+D3, from the forces and the Berry phases with atoms moved, for the relaxed crystal, in its magnetic order. Perturbation theory here doesn't take that functional with spin, so the electronic permittivity is HSE06's, on the same structure. In our tests HSE06's electronic permittivity was 5% below the measured one in MnO, and 7 to 25% below PBEsol+U's in four oxides."], "by_quantity": ["birefringence: HSE06, on the structure from r²SCAN+D3, of the electrons alone, at long wavelengths; in size", "electronic permittivity: HSE06, on the structure from r²SCAN+D3", "refractive index: HSE06, on the structure from r²SCAN+D3, of the electrons alone, at long wavelengths"], "in_general": "Perturbation theory gives the electronic permittivity and, except in most magnets, the Born charges. Where it can't take the ground state's functional, another stands in. Harmonic vibrations give the ions' part. Against measurements, r²SCAN's electronic permittivity was typically 5% off (HSE06's 2%), at worst 31% high or 66% low, and the top frequency 3%. Across 120 crystals, r²SCAN's static permittivity was typically 4% off below 20, and 21% above. Our DFT code gives the electrons' response and force constants. A repeat uses VASP. Our own scripts take slopes where runs give only forces or Berry phases, impose symmetry and sum rules, find the modes, and apply Gonze and Lee's formulas."}, "notes": ["Our DFT code calculated the vibrations at Γ and the Born charges in r²SCAN+D3, from the forces and the Berry phases with atoms moved, for the relaxed crystal, in its magnetic order. Perturbation theory here doesn't take that functional with spin, so the electronic permittivity is HSE06's, on the same structure. In our tests HSE06's electronic permittivity was 5% below the measured one in MnO, and 7 to 25% below PBEsol+U's in four oxides."], "caution": "Some of these results are doubtful; see the notes after them.", "values": {"electronic_permittivity": "5.6 (in HSE06, on the structure from r²SCAN+D3)", "static_permittivity": null, "refractive_index": "2.367 (in HSE06, on the structure from r²SCAN+D3)", "birefringence": "0.131 (in HSE06, on the structure from r²SCAN+D3)", "lowest_optical_vibration_at_Γ_in_cm⁻¹": "21 (in r²SCAN+D3)", "highest_vibration_at_Γ_without_the_longitudinal_shift_in_cm⁻¹": "694 (in r²SCAN+D3)", "highest_vibration_at_Γ_with_the_longitudinal_shift_in_cm⁻¹": 729}, "structure": {"cell": {"a": 5.86, "c": 23.05}, "sites": [["Ba", "2c", "1/3", "2/3", 0.25], ["Fe", "2a", 0, 0, 0], ["Fe", "2b", 0, 0, 0.25], ["Fe", "4f", "1/3", "2/3", 0.5269], ["Fe", "4f", "1/3", "2/3", 0.6903], ["Fe", "12k", 0.1687, 0.3374, 0.1083], ["O", "4e", 0, 0, 0.1518], ["O", "4f", "1/3", "2/3", 0.0549], ["O", "6h", 0.818, 0.636, 0.25], ["O", "12k", 0.1573, 0.3146, 0.552], ["O", "12k", 0.4988, -0.0024, 0.1497]], "relaxed_in": "r²SCAN+D3", "starting_structure": "a measured one from the Crystallography Open Database"}, "notes_on_the_results": {"notes": ["Electronic permittivity ε∞, with the ions held: 5.81 in the plane of a and b and 5.19 along c, with a mean of 5.60. Well below the gap and above the vibrations, the mean gives a refractive index of 2.367, and the birefringence is 0.131, with the lower index for a field along c.", "Born charges in e, as means over directions, with their range over an element's sites: Ba +2.86, Fe +3.20 to +4.81, O −2.90 to −2.29.", "The static permittivity is too unsure to count as a result. A polar vibration, at 21 cm⁻¹, is too near zero to tell whether the crystal would distort, since for such a vibration a real frequency under 59 cm⁻¹ can't be told from an imaginary one. As calculated, the static permittivity would be 20.9 in the plane of a and b and 137 along c, with a mean of 59.6. The polar vibrations' mean frequency, weighted by what each adds and taken over inverse squares, is only roughly 24 cm⁻¹.", "Optical vibrations at Γ, without the longitudinal shift, run from 21 to 694 cm⁻¹, and number 189. The lowest one's kinetic energy is 90% Fe, and the highest one's 99% O. With the field that a long polar wave brings, the highest frequency in any direction is 729 cm⁻¹, and that vibration's kinetic energy is 77% O and 23% Fe.", "For comparison, the crystal was relaxed again and calculated wholly in PBEsol, with a U of 3.5 eV on Fe, without dispersion forces. Its volume there is 1.3% larger. That gives a mean electronic permittivity of 7.77 and a static one of 39.2, with the lowest vibration at 30 cm⁻¹."], "on_the_method": {"caveats": ["The static permittivity is too unsure to count as a result. A polar vibration, at 21 cm⁻¹, is too near zero to tell whether the crystal would distort, since for such a vibration a real frequency under 59 cm⁻¹ can't be told from an imaginary one.", "D3's coefficients change steeply with this crystal's size, which may have given it a false cell, energy, modulus or magnetic order."]}}, "run_times": {"this_calculation": ["Our DFT code, r²SCAN+D3 finite-difference Γ-point phonons with their ground state (64 atoms, 54 k-points, spin-polarised): 85 min on 16 vCPUs (AMD EPYC).", "Our DFT code, r²SCAN+D3 single point with Berry-phase polarisation, 29 runs (64 atoms, 98 k-points, spin-polarised): 7.7 to 27 min each on 32 vCPUs, summing to 7.3 h.", "Our DFT code, HSE06 single point (64 atoms, 16 k-points, spin-polarised): 1.8 min on 16 vCPUs (AMD EPYC).", "Our DFT code, HSE06 DFPT permittivity and Born charges with their ground state (64 atoms, 16 k-points, spin-polarised): 8.7 h on 32 vCPUs (AMD EPYC).", "Our DFT code, PBEsol+U single point (64 atoms, 16 k-points, spin-polarised): 41 s on 4 vCPUs (AMD EPYC).", "Our DFT code, PBEsol+U single point (64 atoms, 98 k-points, spin-polarised): 41 s on 16 vCPUs (AMD EPYC).", "Our DFT code, PBEsol+U relaxation (64 atoms, 16 k-points, spin-polarised, 6 steps): 23 s on 16 vCPUs (AMD EPYC).", "Our DFT code, PBEsol+U single point with band energies, 3 runs (64 atoms, 98 k-points, spin-polarised): from 73 s (bands at 14 k-points) to 78 s (bands at 28 k-points) on 16 vCPUs (AMD EPYC), summing to 3.8 min.", "Our DFT code, PBEsol+U DFPT Γ-point phonons, permittivity and Born charges with their ground state (64 atoms, 50 k-points, 72-point k-mesh for the field's response in a reduced basis, spin-polarised): 3.0 h on 32 vCPUs (AMD EPYC).", "Together these used 633 vCPU-hours."]}}